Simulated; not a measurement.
{"formula": "NdAlH6", "space_group": "R-3m", "property": "electric field gradients and quadrupole couplings", "method": {"name": "r²SCAN", "program": "our DFT code", "known_error": "In our tests on 74 crystals, 83 quadrupole couplings of various elements lay typically 10% from the measured ones, and within 25% four times in five, though small ones can be far off."}, "notes": ["The gradients are for atoms at rest. Vzz is the tensor's principal value of largest size. A coupling is the size of eQVzz/h, for the isotope's tabulated quadrupole moment Q (Stone, IAEA, INDC(NDS)-0833, 2021).", "Our tests had no ²H.", "Any hyperfine field from the 4f moments of Nd is left out.", "The remaining notes are on the crystal's structure and ground state.", "Nd is calculated as trivalent, with its 4f electrons held in the core, so their moment and levels are left out. Its PAW file is pslibrary's, regenerated with an added f projector that was set by agreement with VASP.", "The gap in r²SCAN is usually too narrow, but the 4f levels that are left out, above all Pr's and Tb's, can really lie inside a wide gap, and make the real one narrower still."], "structure": {"cell": {"a": 6.426, "c": 6.185}, "sites": [["Nd", "3a", 0, 0, 0], ["Al", "3b", 0, 0, 0.5], ["H", "18h", 0.1192, 0.8808, 0.6762]], "relaxed_in": "r²SCAN", "starting_structure": "a calculated one from the Materials Project"}, "values": {"sites": {"Nd": {"Vzz_1e21_V_per_m2": null}, "Al": {"Vzz_1e21_V_per_m2": -1.8, "asymmetry": 0.0, "Vzz_axis": "along c", "isotope": "27Al", "quadrupole_coupling_size_MHz": 6.37, "highest_NQR_line_MHz": 1.91}, "H": {"Vzz_1e21_V_per_m2": 0.71, "asymmetry": 0.69, "isotope": "2H", "quadrupole_coupling_size_MHz": 0.049, "highest_NQR_line_MHz": 0.045}}}, "ground_state": {"method": "r²SCAN", "program": "our DFT code", "energy_above_hull_meV_per_atom": 0, "magnetic_order_without_4f_moments": "none"}, "notes_on_the_results": {"notes": ["In 10²¹ V/m², Vzz comes out as −0.7 (asymmetry 0.00) at Nd. That isn't given as a value, since the 4f electrons are frozen as a round shell, which leaves out their own gradient.", "By Löwdin's projections, Al's p orbital along the axis of Vzz holds 0.69 electrons, and the two across it 0.60 each on average. These counts move charge from anions to cations, so they compare only between sites with like neighbours, and to about 0.03 electron. In our tests an imbalance of under 0.2 electron followed the gradient poorly."]}, "run_times": {"this_property": ["Our DFT code, r²SCAN single point with electric field gradients (8 atoms, 540 k-points): 3 s on 4 vCPUs (AMD EPYC).", "Our DFT code, r²SCAN single point (8 atoms, 540 k-points): 3 s on 4 vCPUs (AMD EPYC).", "Together these used 24 vCPU-seconds."]}}